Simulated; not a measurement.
{"material": "Mo on CdSe(000-1)", "family": "semiconductors under one contact", "design": {"semiconductor": "CdSe", "face": "(000-1)", "contact": "Mo"}, "name": "Mo on CdSe(000-1)", "semiconductor": "CdSe", "semiconductor_face": "(000-1)", "contact": "Mo", "contact_structure": "bcc", "contact_space_group": "Im-3m", "spin": "none, so any magnetic order is left out", "terminating_element": null, "segregated_element": null, "method": "Periodic cells of alternating semiconductor and contact, each with two interfaces and its own orientation of the contact, which takes the strain. The learned potential PET-MAD chose each cell's endings and arrangement. Our DFT code then relaxed all but the semiconductor's middle in r²SCAN (PAW, 480 eV). A barrier joins r²SCAN's Fermi level to the bulk's HSE06 band edges through the electrostatic potential in that middle, with spin–orbit coupling in the valence edge. It is the named face's, and the interface energy is the mean of that face's and the opposite one's. The interface energy is against the bulk semiconductor and the strained contact, whose strain energy is the learned potential's, at the chemical potentials given, which are in the middle of any range that is left free, and against the pure element for any added atoms. That with no reservoir has each cell at the potentials that favour it least, of those that the two crystals allow. A relaxation has settled once its forces are under 0.12 eV/Å and the next step promises under 0.03 eV, or once they are under 0.35 eV/Å and two steps have gained under 0.03 eV.", "check_against_measurements": {"summary": "The calculated electron barriers were compared with 84 published values, for cleanly laid metals and a few silicides on 16 semiconductors, and their difference between two semiconductors under one contact was 0.42 eV off (root mean square), or 0.38 eV without two partly finished cases. Diamond, SiC, GaN and ZnO were then set aside, as their barriers had been 0.6 to 1.2 eV off in separate checks of changing the contact, and on the other eleven it was 0.30 eV off, against 0.58 eV for predicting none, with barriers that were 0.16 eV too low on average, and nearly 0.4 eV on ZnS, ZnTe and CdTe. The difference between two contacts on one III–V crystal was worse than predicting none, and so was that between two nitrides or other such compounds on Si or Ge. On Ge, counting a later comparison, six of the seven contacts that were calculated under 0.35 eV measure 0.49 to 0.60. The ordered alloys, InAs, GaSb, AlSb, AlP, BP, BAs, BeTe, CdSe, the polar faces of CdS, compound contacts on any of these but Si and Ge, hole barriers, interface energies and the effect of changing the face are unchecked.", "properties": {"electron barrier": {"bar": "missed, with an error in a change of 0.42 eV, against a bar of 0.40 and 1.50 for predicting no change, once two partly finished cases are counted", "least_change_taken_as_resolved": "0.45 eV"}}, "failed": {"a barrier's change between two contacts on one III–V crystal": "an error in a change of 0.22 eV, against a bar of 0.40 and 0.17 for predicting no change", "a barrier's change between two nitrides or other such compounds on Si or Ge": "an error in a change of 0.36 eV, against a bar of 0.40 and 0.26 for predicting no change"}}, "notes": ["on this polar face the barrier is rough, as the potential's slope in the semiconductor's middle is followed in a straight line to the face", "every interface is clean and at 0 K; the search lets the outer 3 to 4 Å of each crystal mix, which for a reactive metal can take up most or all of the contact, as that may be only 11 Å thick", "the search is short and can miss the lowest arrangement, and the barriers have no image lowering or band bending", "the k-mesh is shifted to leave out the zone's centre, so states at a band's very edge aren't sampled; a negative barrier means that the Fermi level lies in the band, and its size is rough", "VASP supplied the band edges' small steps from the k-mesh to the true extrema, and the spin–orbit shift", "the search could add or remove outer atoms, so the element that meets the contact needn't be the one that usually ends this face"], "caution": "Some of these results are doubtful; see the notes after them.", "electron_barrier_eV": 0.26, "hole_barrier_eV": 1.15, "hse06_band_gap_eV": 1.41, "interface_energy_J_per_m2": 1.11, "interface_energy_with_no_reservoir_J_per_m2": 1.73, "values_are": "means over the cells", "cells_without_a_result": 0, "barrier_standard_error_eV": 0.13, "barrier_standard_error_is": "from these cells' scatter", "chemical_potentials_against_the_elements_eV": {"Cd": -0.76, "Se": -0.76, "Mo": 0.0}, "cells": [{"contact_face": "(100)", "contact_strains_percent": [1.4, -2.5], "area_angstrom2": 98.1, "formula": "Cd40Mo80Se50", "electron_barrier_eV": 0.41, "hole_barrier_eV": 1.01, "interface_energy_J_per_m2": 1.08, "rough_electron_barrier_at_the_opposite_face_eV": -0.18, "depth_of_the_deepest_atom_whose_bonding_differs_from_the_bulks_angstrom": 3.5, "k_mesh": [4, 2, 1], "largest_force_eV_per_angstrom": 0.094, "relaxation_settled": true, "thickest_mixed_layer_angstrom": 0.0, "contact_atoms": 80, "contact_atoms_over_3.6_angstrom_from_the_semiconductors": 42, "structure_from_the_learned_potential": {"lattice_angstrom": [[-4.346, 7.528, 0.0], [-8.692, -7.528, 0.0], [-0.522, 0.955, 38.397]], "species": ["Mo", "Mo", "Mo", "Mo", "Mo", "Mo", "Mo", "Mo", "Mo", "Mo", "Mo", "Mo", "Mo", "Mo", "Mo", "Mo", "Mo", "Mo", "Mo", "Mo", "Mo", "Mo", "Mo", "Mo", "Mo", "Mo", "Mo", "Mo", "Mo", "Mo", "Se", "Se", "Se", "Se", "Se", "Se", "Se", "Se", "Cd", "Cd", "Cd", "Cd", "Cd", "Cd", "Se", "Se", "Se", "Se", "Se", "Se", "Cd", "Cd", "Cd", "Cd", "Cd", "Cd", "Se", "Se", "Se", "Se", "Se", "Se", "Cd", "Cd", "Cd", "Cd", "Cd", "Cd", "Se", "Se", "Se", "Se", "Se", "Se", "Cd", "Cd", "Cd", "Cd", "Cd", "Cd", "Se", "Se", "Se", "Se", "Se", "Se", "Cd", "Cd", "Cd", "Cd", "Cd", "Cd", "Se", "Se", "Se", "Se", "Se", "Se", "Cd", "Cd", "Cd", "Cd", "Cd", "Cd", "Se", "Se", "Se", "Se", "Se", "Se", "Cd", "Cd", "Cd", "Cd", "Se", "Se", "Se", "Se", "Se", "Se", "Mo", "Mo", "Mo", "Mo", "Mo", "Mo", "Mo", "Mo", "Mo", "Mo", "Mo", "Mo", "Mo", "Mo", "Mo", "Mo", "Mo", "Mo", "Mo", "Mo", "Mo", "Mo", "Mo", "Mo", "Mo", "Mo", "Mo", "Mo", "Mo", "Mo", "Mo", "Mo", "Mo", "Mo", "Mo", "Mo", "Mo", "Mo", "Mo", "Mo", "Mo", "Mo", "Mo", "Mo", "Mo", "Mo", "Mo", "Mo", "Mo", "Mo"], "cartesian_positions_angstrom": [[-6.211, -3.574, -16.734], [-8.385, 0.193, -16.733], [-5.352, -0.57, -16.688], [-7.525, 3.199, -16.689], [-9.238, -2.812, -16.671], [-11.42, 0.95, -16.663], [-4.483, 2.444, -16.654], [-2.306, -1.318, -16.639], [-1.41, 1.711, -16.644], [-3.58, 5.473, -16.642], [-3.371, 0.575, -15.094], [-5.542, 4.344, -15.091], [-7.295, -1.694, -15.119], [-9.476, 2.074, -15.118], [-6.398, 1.339, -15.111], [-4.228, -2.429, -15.112], [-2.515, 3.579, -15.073], [-0.349, -0.187, -15.07], [-8.191, -4.715, -15.061], [-10.371, -0.956, -15.067], [-8.392, 0.196, -13.701], [-6.188, -3.558, -13.699], [-5.22, -0.454, -13.578], [-7.359, 3.258, -13.577], [-9.33, -2.872, -13.529], [-11.527, 0.891, -13.517], [-1.583, 1.572, -13.479], [-3.78, 5.395, -13.472], [-4.339, 2.531, -13.45], [-2.289, -1.306, -13.293], [-4.448, -2.552, -12.18], [-6.748, 1.138, -12.134], [-2.399, 3.634, -12.0], [-0.267, -0.133, -11.966], [-3.518, 0.536, -11.909], [-5.65, 4.238, -11.907], [-9.859, -0.661, -11.898], [-7.635, -4.41, -11.88], [-8.761, -0.045, -9.407], [-6.59, -3.81, -9.38], [-10.852, -3.756, -9.266], [-13.027, 0.008, -9.235], [-4.331, 0.017, -9.226], [-6.5, 3.773, -9.226], [-10.858, 1.25, -8.434], [-4.396, -2.534, -8.511], [-8.694, -2.507, -8.438], [-6.572, 1.227, -8.5], [-4.323, 5.028, -8.413], [-2.154, 1.272, -8.412], [-10.865, 1.255, -5.757], [-4.346, -2.509, -5.757], [-8.692, -2.509, -5.757], [-6.519, 1.255, -5.757], [-4.346, 5.018, -5.757], [-2.173, 1.255, -5.757], [-8.692, 0.0, -4.877], [-6.519, 3.764, -4.877], [-6.519, -3.764, -4.877], [-4.346, 0.0, -4.877], [-10.865, -3.764, -4.877], [0.0, 0.0, -4.877], [-8.692, 0.0, -2.212], [-6.519, 3.764, -2.212], [-6.519, -3.764, -2.212], [-4.346, 0.0, -2.212], [-10.865, -3.764, -2.212], [0.0, 0.0, -2.212], [-10.865, 1.255, -1.332], [-4.346, -2.509, -1.332], [-8.692, -2.509, -1.332], [-6.519, 1.255, -1.332], [-4.346, 5.018, -1.332], [-2.173, 1.255, -1.332], [-10.865, 1.255, 1.332], [-4.346, -2.509, 1.332], [-8.692, -2.509, 1.332], [-6.519, 1.255, 1.332], [-4.346, 5.018, 1.332], [-2.173, 1.255, 1.332], [-8.692, 0.0, 2.212], [-6.519, 3.764, 2.212], [-6.519, -3.764, 2.212], [-4.346, 0.0, 2.212], [-10.865, -3.764, 2.212], [0.0, 0.0, 2.212], [-8.692, 0.0, 4.877], [-6.519, 3.764, 4.877], [-6.519, -3.764, 4.877], [-4.346, 0.0, 4.877], [-10.865, -3.764, 4.877], [0.0, 0.0, 4.877], [-10.865, 1.255, 5.757], [-4.346, -2.509, 5.757], [-8.692, -2.509, 5.757], [-6.519, 1.255, 5.757], [-4.346, 5.018, 5.757], [-2.173, 1.255, 5.757], [-10.917, 1.321, 8.42], [-4.211, -2.445, 8.387], [-8.744, -2.443, 8.42], [-6.384, 1.319, 8.387], [-4.401, 4.81, 8.386], [-2.228, 1.046, 8.386], [-4.367, -0.03, 9.381], [-6.54, 3.734, 9.381], [-12.985, -0.164, 9.295], [-10.812, -3.928, 9.295], [-8.695, 0.149, 9.31], [-6.522, -3.615, 9.31], [-8.935, 1.084, 11.74], [-6.762, -2.68, 11.74], [-4.1, 6.474, 11.743], [-1.927, 2.711, 11.743], [-5.981, 0.319, 12.363], [-8.155, 4.083, 12.363], [-2.699, -0.293, 12.372], [-4.872, 3.471, 12.372], [-7.604, -5.634, 12.464], [-9.777, -1.87, 12.464], [-6.858, 2.324, 13.811], [-6.169, 5.226, 13.817], [-4.685, -1.44, 13.812], [-3.996, 1.462, 13.817], [-5.605, -4.544, 13.839], [-7.778, -0.78, 13.839], [-0.897, 0.805, 13.848], [-3.07, 4.569, 13.848], [-8.688, -3.754, 13.878], [-10.862, 0.01, 13.878], [-6.73, -2.627, 15.32], [-8.903, 1.136, 15.32], [-1.945, 2.654, 15.333], [-4.118, 6.417, 15.333], [-4.988, 3.403, 15.376], [-2.815, -0.361, 15.376], [-8.029, 4.152, 15.368], [-5.856, 0.388, 15.368], [-9.772, -1.87, 15.409], [-7.599, -5.633, 15.409], [-6.946, 2.269, 16.939], [-6.072, 5.289, 16.948], [-4.773, -1.494, 16.939], [-3.899, 1.525, 16.948], [-8.686, -3.751, 16.976], [-10.859, 0.013, 16.976], [-0.853, 0.779, 16.978], [-5.653, -4.515, 16.963], [-3.026, 4.543, 16.979], [-7.826, -0.751, 16.964], [-5.858, 0.392, 18.52], [-1.951, 2.649, 18.534], [-4.984, 3.407, 18.538], [-8.031, 4.155, 18.52], [-6.725, -2.619, 18.503], [-9.774, -1.869, 18.543], [-4.125, 6.414, 18.534], [-2.812, -0.358, 18.541], [-8.899, 1.144, 18.502], [-7.601, -5.632, 18.545], [-3.902, 1.522, 20.149], [-8.686, -3.748, 20.165], [-3.036, 4.533, 20.166], [-6.076, 5.289, 20.149], [-4.77, -1.488, 20.136], [-7.815, -0.736, 20.132], [-10.86, 0.017, 20.164], [-0.864, 0.769, 20.164], [-6.944, 2.276, 20.133], [-5.641, -4.499, 20.131]]}, "structure_relaxed_in_r2scan": {"lattice_angstrom": [[-4.346, 7.528, 0.0], [-8.692, -7.528, 0.0], [-0.496, 0.964, 38.403]], "species": ["Mo", "Mo", "Mo", "Mo", "Mo", "Mo", "Mo", "Mo", "Mo", "Mo", "Mo", "Mo", "Mo", "Mo", "Mo", "Mo", "Mo", "Mo", "Mo", "Mo", "Mo", "Mo", "Mo", "Mo", "Mo", "Mo", "Mo", "Mo", "Mo", "Mo", "Se", "Se", "Se", "Se", "Se", "Se", "Se", "Se", "Cd", "Cd", "Cd", "Cd", "Cd", "Cd", "Se", "Se", "Se", "Se", "Se", "Se", "Cd", "Cd", "Cd", "Cd", "Cd", "Cd", "Se", "Se", "Se", "Se", "Se", "Se", "Cd", "Cd", "Cd", "Cd", "Cd", "Cd", "Se", "Se", "Se", "Se", "Se", "Se", "Cd", "Cd", "Cd", "Cd", "Cd", "Cd", "Se", "Se", "Se", "Se", "Se", "Se", "Cd", "Cd", "Cd", "Cd", "Cd", "Cd", "Se", "Se", "Se", "Se", "Se", "Se", "Cd", "Cd", "Cd", "Cd", "Cd", "Cd", "Se", "Se", "Se", "Se", "Se", "Se", "Cd", "Cd", "Cd", "Cd", "Se", "Se", "Se", "Se", "Se", "Se", "Mo", "Mo", "Mo", "Mo", "Mo", "Mo", "Mo", "Mo", "Mo", "Mo", "Mo", "Mo", "Mo", "Mo", "Mo", "Mo", "Mo", "Mo", "Mo", "Mo", "Mo", "Mo", "Mo", "Mo", "Mo", "Mo", "Mo", "Mo", "Mo", "Mo", "Mo", "Mo", "Mo", "Mo", "Mo", "Mo", "Mo", "Mo", "Mo", "Mo", "Mo", "Mo", "Mo", "Mo", "Mo", "Mo", "Mo", "Mo", "Mo", "Mo"], "cartesian_positions_angstrom": [[-6.234, -3.594, -16.767], [-8.406, 0.17, -16.766], [-5.371, -0.59, -16.758], [-7.545, 3.174, -16.758], [-9.276, -2.838, -16.754], [-11.448, 0.925, -16.757], [-4.51, 2.422, -16.723], [-2.336, -1.343, -16.724], [-1.43, 1.686, -16.708], [-3.606, 5.454, -16.709], [-3.407, 0.547, -15.136], [-5.58, 4.311, -15.136], [-7.33, -1.716, -15.129], [-9.501, 2.047, -15.13], [-6.445, 1.304, -15.106], [-4.274, -2.46, -15.107], [-2.535, 3.56, -15.108], [-0.364, -0.205, -15.101], [-8.224, -4.744, -15.106], [-10.398, -0.979, -15.106], [-8.436, 0.154, -13.764], [-6.265, -3.609, -13.765], [-5.217, -0.498, -13.639], [-7.392, 3.268, -13.639], [-9.359, -2.889, -13.598], [-11.527, 0.879, -13.597], [-1.716, 1.541, -13.495], [-3.878, 5.284, -13.494], [-4.278, 2.555, -13.438], [-2.109, -1.212, -13.456], [-4.594, -2.646, -12.231], [-6.76, 1.122, -12.235], [-2.385, 3.649, -11.937], [-0.214, -0.117, -11.954], [-3.55, 0.463, -11.894], [-5.728, 4.235, -11.894], [-9.807, -0.637, -11.843], [-7.636, -4.401, -11.845], [-8.716, -0.01, -9.437], [-6.543, -3.774, -9.438], [-10.794, -3.723, -9.22], [-12.968, 0.04, -9.231], [-4.289, 0.034, -9.243], [-6.463, 3.799, -9.243], [-10.807, 1.292, -8.41], [-4.356, -2.513, -8.484], [-8.632, -2.472, -8.409], [-6.529, 1.251, -8.485], [-4.289, 5.053, -8.392], [-2.115, 1.287, -8.392], [-10.865, 1.255, -5.757], [-4.346, -2.509, -5.757], [-8.692, -2.509, -5.757], [-6.519, 1.255, -5.757], [-4.346, 5.018, -5.757], [-2.173, 1.255, -5.757], [-8.692, 0.0, -4.877], [-6.519, 3.764, -4.877], [-6.519, -3.764, -4.877], [-4.346, 0.0, -4.877], [-10.865, -3.764, -4.877], [0.0, 0.0, -4.877], [-8.692, 0.0, -2.212], [-6.519, 3.764, -2.212], [-6.519, -3.764, -2.212], [-4.346, 0.0, -2.212], [-10.865, -3.764, -2.212], [0.0, 0.0, -2.212], [-10.865, 1.255, -1.332], [-4.346, -2.509, -1.332], [-8.692, -2.509, -1.332], [-6.519, 1.255, -1.332], [-4.346, 5.018, -1.332], [-2.173, 1.255, -1.332], [-10.865, 1.255, 1.332], [-4.346, -2.509, 1.332], [-8.692, -2.509, 1.332], [-6.519, 1.255, 1.332], [-4.346, 5.018, 1.332], [-2.173, 1.255, 1.332], [-8.692, 0.0, 2.212], [-6.519, 3.764, 2.212], [-6.519, -3.764, 2.212], [-4.346, 0.0, 2.212], [-10.865, -3.764, 2.212], [0.0, 0.0, 2.212], [-8.692, 0.0, 4.877], [-6.519, 3.764, 4.877], [-6.519, -3.764, 4.877], [-4.346, 0.0, 4.877], [-10.865, -3.764, 4.877], [0.0, 0.0, 4.877], [-10.865, 1.255, 5.757], [-4.346, -2.509, 5.757], [-8.692, -2.509, 5.757], [-6.519, 1.255, 5.757], [-4.346, 5.018, 5.757], [-2.173, 1.255, 5.757], [-10.931, 1.352, 8.449], [-4.24, -2.432, 8.406], [-8.758, -2.412, 8.449], [-6.413, 1.332, 8.406], [-4.359, 4.794, 8.405], [-2.186, 1.03, 8.405], [-4.368, -0.001, 9.337], [-6.542, 3.763, 9.338], [-12.957, -0.192, 9.326], [-10.784, -3.956, 9.326], [-8.717, 0.183, 9.334], [-6.544, -3.581, 9.334], [-8.934, 1.066, 11.827], [-6.76, -2.698, 11.828], [-4.085, 6.481, 11.832], [-1.912, 2.716, 11.832], [-6.046, 0.274, 12.305], [-8.218, 4.037, 12.306], [-2.63, -0.268, 12.289], [-4.804, 3.495, 12.291], [-7.602, -5.638, 12.336], [-9.774, -1.874, 12.336], [-6.769, 2.365, 13.859], [-6.228, 5.186, 13.86], [-4.596, -1.398, 13.859], [-4.055, 1.421, 13.86], [-5.653, -4.55, 13.909], [-7.826, -0.786, 13.909], [-0.858, 0.795, 13.92], [-3.03, 4.559, 13.919], [-8.682, -3.755, 13.892], [-10.856, 0.009, 13.891], [-6.729, -2.638, 15.34], [-8.902, 1.126, 15.34], [-1.949, 2.647, 15.351], [-4.122, 6.41, 15.351], [-4.983, 3.398, 15.369], [-2.81, -0.366, 15.369], [-8.034, 4.142, 15.358], [-5.861, 0.378, 15.358], [-9.772, -1.879, 15.373], [-7.599, -5.643, 15.373], [-6.954, 2.256, 16.981], [-6.07, 5.278, 16.978], [-4.78, -1.508, 16.981], [-3.897, 1.515, 16.978], [-8.69, -3.761, 16.989], [-10.862, 0.002, 16.989], [-0.854, 0.763, 17.007], [-5.649, -4.518, 16.992], [-3.027, 4.527, 17.007], [-7.821, -0.754, 16.992], [-5.862, 0.381, 18.492], [-1.951, 2.639, 18.515], [-4.99, 3.389, 18.513], [-8.035, 4.144, 18.492], [-6.722, -2.628, 18.491], [-9.771, -1.877, 18.51], [-4.124, 6.403, 18.515], [-2.818, -0.374, 18.512], [-8.896, 1.136, 18.492], [-7.598, -5.64, 18.51], [-3.896, 1.514, 20.142], [-8.704, -3.769, 20.142], [-3.048, 4.515, 20.156], [-6.071, 5.279, 20.142], [-4.762, -1.495, 20.147], [-7.819, -0.75, 20.139], [-10.878, -0.005, 20.142], [-0.874, 0.751, 20.16], [-6.934, 2.269, 20.147], [-5.645, -4.512, 20.139]]}}, {"contact_face": "(110)", "contact_strains_percent": [2.4, -2.5], "area_angstrom2": 98.1, "formula": "Cd41Mo84Se49", "electron_barrier_eV": 0.13, "hole_barrier_eV": 1.28, "interface_energy_J_per_m2": 1.18, "rough_electron_barrier_at_the_opposite_face_eV": -0.68, "depth_of_the_deepest_atom_whose_bonding_differs_from_the_bulks_angstrom": 3.5, "k_mesh": [4, 2, 1], "largest_force_eV_per_angstrom": 0.088, "relaxation_settled": true, "thickest_mixed_layer_angstrom": 0.0, "contact_atoms": 84, "contact_atoms_over_3.6_angstrom_from_the_semiconductors": 56, "structure_from_the_learned_potential": {"lattice_angstrom": [[-4.346, 7.528, 0.0], [-8.692, -7.528, 0.0], [0.078, -0.75, 39.333]], "species": ["Mo", "Mo", "Mo", "Mo", "Mo", "Mo", "Mo", "Mo", "Mo", "Mo", "Mo", "Mo", "Mo", "Mo", "Mo", "Mo", "Mo", "Mo", "Mo", "Mo", "Mo", "Mo", "Mo", "Mo", "Mo", "Mo", "Mo", "Mo", "Se", "Se", "Se", "Se", "Se", "Se", "Se", "Se", "Cd", "Cd", "Cd", "Cd", "Cd", "Cd", "Se", "Se", "Se", "Se", "Se", "Se", "Cd", "Cd", "Cd", "Cd", "Cd", "Cd", "Se", "Se", "Se", "Se", "Se", "Se", "Cd", "Cd", "Cd", "Cd", "Cd", "Cd", "Se", "Se", "Se", "Se", "Se", "Se", "Cd", "Cd", "Cd", "Cd", "Cd", "Cd", "Se", "Se", "Se", "Se", "Se", "Se", "Cd", "Cd", "Cd", "Cd", "Cd", "Cd", "Se", "Se", "Se", "Se", "Se", "Se", "Cd", "Cd", "Cd", "Cd", "Cd", "Cd", "Se", "Se", "Se", "Se", "Se", "Se", "Cd", "Cd", "Cd", "Cd", "Cd", "Se", "Se", "Se", "Se", "Se", "Mo", "Mo", "Mo", "Mo", "Mo", "Mo", "Mo", "Mo", "Mo", "Mo", "Mo", "Mo", "Mo", "Mo", "Mo", "Mo", "Mo", "Mo", "Mo", "Mo", "Mo", "Mo", "Mo", "Mo", "Mo", "Mo", "Mo", "Mo", "Mo", "Mo", "Mo", "Mo", "Mo", "Mo", "Mo", "Mo", "Mo", "Mo", "Mo", "Mo", "Mo", "Mo", "Mo", "Mo", "Mo", "Mo", "Mo", "Mo", "Mo", "Mo", "Mo", "Mo", "Mo", "Mo", "Mo", "Mo"], "cartesian_positions_angstrom": [[-9.715, 1.205, -16.15], [-2.314, -1.986, -16.161], [-6.856, 2.826, -16.144], [-12.577, -0.382, -16.153], [-4.083, 4.482, -16.149], [-5.091, -3.601, -16.086], [-4.444, 1.744, -16.086], [-10.343, -4.099, -16.079], [-10.047, -1.458, -16.063], [-7.887, -5.203, -16.062], [-1.973, 0.748, -16.075], [-7.541, -2.512, -16.024], [-4.766, -0.891, -15.996], [-7.241, 0.11, -15.985], [-5.443, 3.745, -14.035], [-5.297, 6.328, -14.011], [-3.597, -2.881, -13.976], [-8.325, 2.092, -13.967], [-6.435, -4.529, -13.931], [-11.213, 0.39, -13.934], [-9.325, -6.03, -13.9], [-11.471, -2.179, -13.881], [-3.07, 2.626, -13.845], [-8.644, -0.548, -13.768], [-8.89, -3.247, -13.776], [-3.397, -0.172, -13.781], [-5.914, 1.096, -13.61], [-6.118, -1.805, -13.568], [-9.78, 1.225, -12.078], [-6.855, 3.089, -12.067], [-4.184, 7.35, -12.01], [-10.632, -3.57, -11.947], [-4.142, -1.71, -11.892], [-4.024, 1.386, -11.877], [-7.212, -3.446, -11.864], [-7.047, -0.307, -11.801], [-4.268, 0.012, -9.357], [-8.6, -7.556, -9.266], [-6.589, -3.718, -9.202], [-10.877, -3.785, -9.227], [-8.616, 0.056, -9.324], [-6.596, 3.731, -9.258], [-10.816, 1.282, -8.464], [-4.38, -2.494, -8.44], [-8.755, -2.431, -8.437], [-6.442, 1.246, -8.43], [-4.391, 4.981, -8.496], [-2.089, 1.228, -8.467], [-10.865, 1.255, -5.757], [-4.346, -2.509, -5.757], [-8.692, -2.509, -5.757], [-6.519, 1.255, -5.757], [-4.346, 5.018, -5.757], [-2.173, 1.255, -5.757], [-8.692, 0.0, -4.877], [-6.519, 3.764, -4.877], [-6.519, -3.764, -4.877], [-4.346, 0.0, -4.877], [-10.865, -3.764, -4.877], [0.0, 0.0, -4.877], [-8.692, 0.0, -2.212], [-6.519, 3.764, -2.212], [-6.519, -3.764, -2.212], [-4.346, 0.0, -2.212], [-10.865, -3.764, -2.212], [0.0, 0.0, -2.212], [-10.865, 1.255, -1.332], [-4.346, -2.509, -1.332], [-8.692, -2.509, -1.332], [-6.519, 1.255, -1.332], [-4.346, 5.018, -1.332], [-2.173, 1.255, -1.332], [-10.865, 1.255, 1.332], [-4.346, -2.509, 1.332], [-8.692, -2.509, 1.332], [-6.519, 1.255, 1.332], [-4.346, 5.018, 1.332], [-2.173, 1.255, 1.332], [-8.692, 0.0, 2.212], [-6.519, 3.764, 2.212], [-6.519, -3.764, 2.212], [-4.346, 0.0, 2.212], [-10.865, -3.764, 2.212], [0.0, 0.0, 2.212], [-8.692, 0.0, 4.877], [-6.519, 3.764, 4.877], [-6.519, -3.764, 4.877], [-4.346, 0.0, 4.877], [-10.865, -3.764, 4.877], [0.0, 0.0, 4.877], [-10.865, 1.255, 5.757], [-4.346, -2.509, 5.757], [-8.692, -2.509, 5.757], [-6.519, 1.255, 5.757], [-4.346, 5.018, 5.757], [-2.173, 1.255, 5.757], [-10.824, 1.336, 8.443], [-4.338, -2.564, 8.339], [-8.863, -2.583, 8.37], [-6.453, 1.115, 8.445], [-4.326, 5.002, 8.431], [-2.182, 1.481, 8.384], [-2.248, 3.837, 9.476], [-8.718, -7.435, 9.225], [-4.177, -0.085, 9.28], [-8.71, -0.076, 9.305], [-6.582, 3.651, 9.292], [-6.555, -3.62, 9.331], [-3.624, -0.925, 11.75], [-7.376, 3.465, 11.794], [-8.718, -7.183, 11.781], [-6.044, -2.76, 11.819], [-8.987, -0.758, 11.827], [-10.349, 1.75, 12.312], [-6.261, 0.777, 12.318], [-4.735, 5.034, 12.328], [-8.948, -3.733, 12.407], [-2.949, 1.851, 12.416], [-7.782, -5.965, 14.221], [-9.355, 3.19, 14.237], [-4.463, 0.956, 14.24], [-6.54, 4.825, 14.223], [-1.922, 0.016, 14.232], [-7.171, -0.62, 14.276], [-3.73, 6.421, 14.27], [-4.665, -1.737, 14.268], [-4.005, 3.637, 14.285], [-9.948, -2.175, 14.311], [-1.518, 2.652, 14.333], [-7.442, -3.207, 14.376], [-6.892, 2.165, 14.37], [-9.639, 0.426, 14.373], [-5.13, 5.602, 16.426], [-3.268, -0.84, 16.443], [-5.444, 2.908, 16.465], [-0.498, 0.753, 16.475], [-2.664, 4.506, 16.475], [-6.382, -5.153, 16.5], [-8.241, 1.302, 16.503], [-11.041, -0.295, 16.502], [-5.796, 0.186, 16.511], [-6.04, -2.456, 16.535], [-8.585, -1.421, 16.539], [-2.97, 1.81, 16.529], [-7.939, 4.007, 16.53], [-8.833, -4.082, 16.539], [-1.88, -0.063, 18.735], [-4.061, 3.722, 18.737], [-4.365, 1.02, 18.74], [-4.678, -1.661, 18.759], [-6.549, 4.788, 18.723], [-6.847, 2.096, 18.758], [-7.158, -0.586, 18.766], [-7.468, -3.282, 18.77], [-9.334, 3.17, 18.762], [-9.651, 0.486, 18.756], [-9.955, -2.203, 18.756], [-1.579, 2.636, 18.748], [-7.792, -5.968, 18.764], [-3.753, 6.397, 18.73], [-3.299, -0.86, 20.993], [-5.455, 2.897, 20.967], [-5.756, 0.196, 21.007], [-6.083, -2.468, 21.028], [-7.949, 3.985, 20.999], [-8.239, 1.278, 21.005], [-8.543, -1.406, 21.009], [-8.862, -4.076, 21.028], [-6.393, -5.155, 21.001], [-11.037, -0.314, 20.992], [-2.656, 4.524, 20.985], [-2.974, 1.821, 20.988], [-0.501, 0.764, 20.984], [-5.155, 5.606, 20.975]]}, "structure_relaxed_in_r2scan": {"lattice_angstrom": [[-4.346, 7.528, 0.0], [-8.692, -7.528, 0.0], [0.072, -0.773, 39.325]], "species": ["Mo", "Mo", "Mo", "Mo", "Mo", "Mo", "Mo", "Mo", "Mo", "Mo", "Mo", "Mo", "Mo", "Mo", "Mo", "Mo", "Mo", "Mo", "Mo", "Mo", "Mo", "Mo", "Mo", "Mo", "Mo", "Mo", "Mo", "Mo", "Se", "Se", "Se", "Se", "Se", "Se", "Se", "Se", "Cd", "Cd", "Cd", "Cd", "Cd", "Cd", "Se", "Se", "Se", "Se", "Se", "Se", "Cd", "Cd", "Cd", "Cd", "Cd", "Cd", "Se", "Se", "Se", "Se", "Se", "Se", "Cd", "Cd", "Cd", "Cd", "Cd", "Cd", "Se", "Se", "Se", "Se", "Se", "Se", "Cd", "Cd", "Cd", "Cd", "Cd", "Cd", "Se", "Se", "Se", "Se", "Se", "Se", "Cd", "Cd", "Cd", "Cd", "Cd", "Cd", "Se", "Se", "Se", "Se", "Se", "Se", "Cd", "Cd", "Cd", "Cd", "Cd", "Cd", "Se", "Se", "Se", "Se", "Se", "Se", "Cd", "Cd", "Cd", "Cd", "Cd", "Se", "Se", "Se", "Se", "Se", "Mo", "Mo", "Mo", "Mo", "Mo", "Mo", "Mo", "Mo", "Mo", "Mo", "Mo", "Mo", "Mo", "Mo", "Mo", "Mo", "Mo", "Mo", "Mo", "Mo", "Mo", "Mo", "Mo", "Mo", "Mo", "Mo", "Mo", "Mo", "Mo", "Mo", "Mo", "Mo", "Mo", "Mo", "Mo", "Mo", "Mo", "Mo", "Mo", "Mo", "Mo", "Mo", "Mo", "Mo", "Mo", "Mo", "Mo", "Mo", "Mo", "Mo", "Mo", "Mo", "Mo", "Mo", "Mo", "Mo"], "cartesian_positions_angstrom": [[-9.712, 1.223, -16.164], [-2.316, -1.984, -16.155], [-6.865, 2.843, -16.168], [-12.571, -0.368, -16.158], [-4.062, 4.482, -16.151], [-5.084, -3.567, -16.039], [-4.437, 1.756, -16.115], [-10.328, -4.093, -16.092], [-10.04, -1.445, -16.034], [-7.868, -5.187, -16.034], [-1.959, 0.774, -16.073], [-7.544, -2.504, -16.027], [-4.77, -0.862, -15.963], [-7.239, 0.142, -15.987], [-5.451, 3.749, -14.069], [-5.256, 6.343, -14.026], [-3.569, -2.906, -13.955], [-8.341, 2.094, -13.972], [-6.448, -4.517, -13.908], [-11.185, 0.383, -13.911], [-9.292, -6.016, -13.904], [-11.456, -2.184, -13.885], [-3.071, 2.61, -13.818], [-8.616, -0.554, -13.778], [-8.892, -3.263, -13.763], [-3.364, -0.154, -13.814], [-5.869, 1.072, -13.612], [-6.11, -1.796, -13.557], [-9.768, 1.276, -12.057], [-6.812, 3.09, -12.065], [-4.148, 7.313, -11.994], [-10.633, -3.585, -11.931], [-4.126, -1.704, -11.895], [-3.995, 1.373, -11.859], [-7.218, -3.418, -11.833], [-7.032, -0.295, -11.794], [-4.334, -0.018, -9.394], [-8.623, -7.567, -9.276], [-6.595, -3.755, -9.198], [-10.902, -3.816, -9.218], [-8.614, 0.037, -9.377], [-6.617, 3.717, -9.346], [-10.815, 1.242, -8.434], [-4.39, -2.517, -8.412], [-8.77, -2.447, -8.419], [-6.467, 1.247, -8.403], [-4.42, 4.962, -8.475], [-2.128, 1.192, -8.44], [-10.865, 1.255, -5.757], [-4.346, -2.509, -5.757], [-8.692, -2.509, -5.757], [-6.519, 1.255, -5.757], [-4.346, 5.018, -5.757], [-2.173, 1.255, -5.757], [-8.692, 0.0, -4.877], [-6.519, 3.764, -4.877], [-6.519, -3.764, -4.877], [-4.346, 0.0, -4.877], [-10.865, -3.764, -4.877], [0.0, 0.0, -4.877], [-8.692, 0.0, -2.212], [-6.519, 3.764, -2.212], [-6.519, -3.764, -2.212], [-4.346, 0.0, -2.212], [-10.865, -3.764, -2.212], [0.0, 0.0, -2.212], [-10.865, 1.255, -1.332], [-4.346, -2.509, -1.332], [-8.692, -2.509, -1.332], [-6.519, 1.255, -1.332], [-4.346, 5.018, -1.332], [-2.173, 1.255, -1.332], [-10.865, 1.255, 1.332], [-4.346, -2.509, 1.332], [-8.692, -2.509, 1.332], [-6.519, 1.255, 1.332], [-4.346, 5.018, 1.332], [-2.173, 1.255, 1.332], [-8.692, 0.0, 2.212], [-6.519, 3.764, 2.212], [-6.519, -3.764, 2.212], [-4.346, 0.0, 2.212], [-10.865, -3.764, 2.212], [0.0, 0.0, 2.212], [-8.692, 0.0, 4.877], [-6.519, 3.764, 4.877], [-6.519, -3.764, 4.877], [-4.346, 0.0, 4.877], [-10.865, -3.764, 4.877], [0.0, 0.0, 4.877], [-10.865, 1.255, 5.757], [-4.346, -2.509, 5.757], [-8.692, -2.509, 5.757], [-6.519, 1.255, 5.757], [-4.346, 5.018, 5.757], [-2.173, 1.255, 5.757], [-10.822, 1.352, 8.475], [-4.352, -2.567, 8.351], [-8.855, -2.593, 8.391], [-6.448, 1.128, 8.472], [-4.365, 5.006, 8.468], [-2.183, 1.456, 8.406], [-2.264, 3.829, 9.438], [-8.713, -7.436, 9.239], [-4.191, -0.089, 9.258], [-8.701, -0.074, 9.281], [-6.604, 3.656, 9.315], [-6.556, -3.622, 9.347], [-3.622, -0.956, 11.743], [-7.452, 3.523, 11.844], [-8.695, -7.133, 11.82], [-6.048, -2.755, 11.878], [-8.897, -0.724, 11.834], [-10.342, 1.761, 12.316], [-6.201, 0.785, 12.334], [-4.698, 5.038, 12.305], [-8.99, -3.623, 12.37], [-2.882, 1.784, 12.397], [-7.741, -5.996, 14.266], [-9.345, 3.144, 14.291], [-4.422, 0.976, 14.273], [-6.498, 4.813, 14.236], [-1.915, 0.008, 14.269], [-7.142, -0.595, 14.306], [-3.738, 6.4, 14.286], [-4.632, -1.757, 14.26], [-3.993, 3.649, 14.306], [-9.946, -2.17, 14.312], [-1.499, 2.674, 14.308], [-7.472, -3.226, 14.401], [-6.878, 2.155, 14.359], [-9.616, 0.416, 14.376], [-5.118, 5.585, 16.461], [-3.266, -0.854, 16.464], [-5.44, 2.899, 16.47], [-0.505, 0.758, 16.488], [-2.65, 4.501, 16.474], [-6.366, -5.152, 16.533], [-8.239, 1.291, 16.522], [-11.039, -0.295, 16.524], [-5.782, 0.182, 16.527], [-6.038, -2.471, 16.563], [-8.56, -1.427, 16.551], [-2.956, 1.796, 16.555], [-7.931, 4.01, 16.55], [-8.827, -4.084, 16.566], [-1.855, -0.073, 18.732], [-4.046, 3.713, 18.752], [-4.362, 1.005, 18.731], [-4.67, -1.664, 18.767], [-6.545, 4.774, 18.726], [-6.847, 2.087, 18.766], [-7.16, -0.593, 18.777], [-7.461, -3.285, 18.756], [-9.319, 3.168, 18.777], [-9.644, 0.476, 18.758], [-9.942, -2.204, 18.772], [-1.568, 2.633, 18.738], [-7.768, -5.965, 18.78], [-3.744, 6.392, 18.731], [-3.288, -0.871, 20.982], [-5.449, 2.898, 20.965], [-5.735, 0.19, 21.018], [-6.08, -2.476, 21.043], [-7.951, 3.983, 21.023], [-8.24, 1.286, 21.031], [-8.544, -1.419, 20.993], [-8.864, -4.088, 21.042], [-6.396, -5.16, 21.003], [-11.026, -0.321, 21.016], [-2.66, 4.515, 20.991], [-2.954, 1.818, 20.975], [-0.499, 0.751, 20.977], [-5.141, 5.602, 20.999]]}}, {"contact_face": "(110)", "contact_strains_percent": [6.2, -2.5], "area_angstrom2": 65.4, "formula": "Cd27Mo53Se35", "electron_barrier_eV": -0.03, "hole_barrier_eV": 1.44, "interface_energy_J_per_m2": 1.09, "rough_electron_barrier_at_the_opposite_face_eV": -0.52, "depth_of_the_deepest_atom_whose_bonding_differs_from_the_bulks_angstrom": 3.4, "k_mesh": [4, 4, 1], "largest_force_eV_per_angstrom": 0.072, "relaxation_settled": true, "thickest_mixed_layer_angstrom": 0.0, "contact_atoms": 53, "contact_atoms_over_3.6_angstrom_from_the_semiconductors": 32, "structure_from_the_learned_potential": {"lattice_angstrom": [[6.519, 3.764, 0.0], [-4.346, 7.528, 0.0], [-1.693, -2.752, 39.246]], "species": ["Mo", "Mo", "Mo", "Mo", "Mo", "Mo", "Mo", "Mo", "Mo", "Mo", "Mo", "Mo", "Mo", "Mo", "Mo", "Mo", "Mo", "Mo", "Se", "Se", "Se", "Se", "Se", "Se", "Cd", "Cd", "Cd", "Cd", "Se", "Se", "Se", "Se", "Cd", "Cd", "Cd", "Cd", "Se", "Se", "Se", "Se", "Cd", "Cd", "Cd", "Cd", "Se", "Se", "Se", "Se", "Cd", "Cd", "Cd", "Cd", "Se", "Se", "Se", "Se", "Cd", "Cd", "Cd", "Cd", "Se", "Se", "Se", "Se", "Cd", "Cd", "Cd", "Cd", "Se", "Se", "Se", "Se", "Cd", "Cd", "Cd", "Se", "Se", "Se", "Se", "Mo", "Se", "Mo", "Mo", "Mo", "Mo", "Mo", "Mo", "Mo", "Mo", "Mo", "Mo", "Mo", "Mo", "Mo", "Mo", "Mo", "Mo", "Mo", "Mo", "Mo", "Mo", "Mo", "Mo", "Mo", "Mo", "Mo", "Mo", "Mo", "Mo", "Mo", "Mo", "Mo", "Mo", "Mo", "Mo"], "cartesian_positions_angstrom": [[2.695, 10.353, -15.987], [0.785, 3.656, -15.981], [-0.687, 6.149, -15.981], [0.951, 8.26, -16.006], [3.888, 3.257, -15.955], [4.12, 7.864, -15.972], [5.613, 5.327, -15.941], [2.505, 5.707, -15.936], [-2.143, 8.661, -15.918], [2.467, 8.055, -13.985], [-0.66, 3.86, -13.832], [0.631, 1.311, -13.8], [-0.567, 8.449, -13.804], [4.012, 5.693, -13.789], [1.078, 10.574, -13.77], [0.904, 5.99, -13.747], [-2.258, 6.261, -13.64], [2.356, 3.449, -13.587], [4.061, 7.889, -12.052], [-3.835, 7.191, -11.888], [0.513, 2.872, -11.859], [2.441, 5.282, -11.84], [-0.484, 6.832, -11.861], [3.924, 2.487, -11.846], [2.158, 3.807, -9.372], [-0.04, 7.542, -9.232], [-2.158, 3.776, -9.233], [0.032, 0.014, -9.2], [2.155, 8.771, -8.463], [2.176, 1.32, -8.444], [4.36, 5.022, -8.471], [0.0, 5.026, -8.428], [2.173, 8.782, -5.757], [2.173, 1.255, -5.757], [4.346, 5.018, -5.757], [0.0, 5.018, -5.757], [4.346, 7.528, -4.877], [0.0, 7.528, -4.877], [0.0, 0.0, -4.877], [2.173, 3.764, -4.877], [4.346, 7.528, -2.212], [0.0, 7.528, -2.212], [0.0, 0.0, -2.212], [2.173, 3.764, -2.212], [2.173, 8.782, -1.332], [2.173, 1.255, -1.332], [4.346, 5.018, -1.332], [0.0, 5.018, -1.332], [2.173, 8.782, 1.332], [2.173, 1.255, 1.332], [4.346, 5.018, 1.332], [0.0, 5.018, 1.332], [4.346, 7.528, 2.212], [0.0, 7.528, 2.212], [0.0, 0.0, 2.212], [2.173, 3.764, 2.212], [4.346, 7.528, 4.877], [0.0, 7.528, 4.877], [0.0, 0.0, 4.877], [2.173, 3.764, 4.877], [2.173, 8.782, 5.757], [2.173, 1.255, 5.757], [4.346, 5.018, 5.757], [0.0, 5.018, 5.757], [2.126, 8.834, 8.409], [2.17, 1.259, 8.394], [4.322, 5.153, 8.356], [0.111, 4.987, 8.416], [2.094, 11.335, 9.277], [-2.15, 3.915, 9.327], [-0.063, 7.47, 9.387], [2.34, 3.696, 9.425], [4.493, 3.246, 11.089], [-2.186, 4.614, 11.891], [-0.606, 7.166, 11.989], [1.616, 8.834, 12.327], [4.009, 5.634, 12.543], [0.805, 4.476, 12.553], [0.756, 0.792, 12.794], [-0.687, 5.505, 14.416], [3.647, 2.722, 14.457], [2.367, 5.225, 14.463], [2.77, 9.804, 14.429], [0.701, 2.873, 14.504], [1.076, 7.564, 14.539], [5.383, 4.739, 14.55], [4.157, 7.256, 14.599], [-1.946, 7.965, 14.648], [1.124, 9.924, 16.535], [2.587, 7.421, 16.638], [-0.79, 3.204, 16.648], [-2.27, 5.717, 16.681], [2.323, 2.797, 16.649], [0.662, 0.671, 16.668], [0.861, 5.267, 16.684], [-0.5, 7.752, 16.726], [3.99, 4.903, 16.727], [-0.694, 5.492, 18.877], [4.139, 7.176, 18.894], [2.448, 5.085, 18.871], [-2.144, 8.027, 18.877], [2.678, 9.686, 18.85], [0.998, 7.611, 18.871], [0.759, 2.977, 18.898], [5.59, 4.652, 18.866], [3.902, 2.568, 18.872], [-2.267, 5.721, 21.078], [2.567, 7.393, 21.087], [0.884, 5.282, 21.062], [0.645, 0.679, 21.09], [1.114, 9.895, 21.077], [-0.57, 7.81, 21.094], [-0.815, 3.197, 21.074], [4.03, 4.86, 21.079], [2.333, 2.792, 21.074]]}, "structure_relaxed_in_r2scan": {"lattice_angstrom": [[6.519, 3.764, 0.0], [-4.346, 7.528, 0.0], [-1.682, -2.718, 39.196]], "species": ["Mo", "Mo", "Mo", "Mo", "Mo", "Mo", "Mo", "Mo", "Mo", "Mo", "Mo", "Mo", "Mo", "Mo", "Mo", "Mo", "Mo", "Mo", "Se", "Se", "Se", "Se", "Se", "Se", "Cd", "Cd", "Cd", "Cd", "Se", "Se", "Se", "Se", "Cd", "Cd", "Cd", "Cd", "Se", "Se", "Se", "Se", "Cd", "Cd", "Cd", "Cd", "Se", "Se", "Se", "Se", "Cd", "Cd", "Cd", "Cd", "Se", "Se", "Se", "Se", "Cd", "Cd", "Cd", "Cd", "Se", "Se", "Se", "Se", "Cd", "Cd", "Cd", "Cd", "Se", "Se", "Se", "Se", "Cd", "Cd", "Cd", "Se", "Se", "Se", "Se", "Mo", "Se", "Mo", "Mo", "Mo", "Mo", "Mo", "Mo", "Mo", "Mo", "Mo", "Mo", "Mo", "Mo", "Mo", "Mo", "Mo", "Mo", "Mo", "Mo", "Mo", "Mo", "Mo", "Mo", "Mo", "Mo", "Mo", "Mo", "Mo", "Mo", "Mo", "Mo", "Mo", "Mo", "Mo", "Mo"], "cartesian_positions_angstrom": [[2.677, 10.326, -15.99], [0.767, 3.639, -15.971], [-0.708, 6.118, -15.987], [0.956, 8.22, -15.996], [3.882, 3.215, -15.953], [4.12, 7.831, -16.01], [5.586, 5.291, -15.95], [2.467, 5.686, -15.971], [-2.151, 8.634, -15.873], [2.526, 8.004, -14.005], [-0.746, 3.824, -13.812], [0.554, 1.315, -13.816], [-0.521, 8.406, -13.826], [3.986, 5.617, -13.855], [1.097, 10.521, -13.783], [0.86, 5.944, -13.744], [-2.25, 6.264, -13.588], [2.296, 3.448, -13.586], [4.009, 7.982, -11.984], [-3.845, 7.234, -11.877], [0.47, 2.871, -11.84], [2.478, 5.302, -11.847], [-0.462, 6.838, -11.833], [3.889, 2.462, -11.876], [2.165, 3.827, -9.443], [-0.039, 7.561, -9.224], [-2.127, 3.769, -9.289], [0.03, 0.011, -9.208], [2.178, 8.765, -8.434], [2.173, 1.348, -8.418], [4.364, 5.026, -8.445], [0.014, 5.034, -8.402], [2.173, 8.782, -5.757], [2.173, 1.255, -5.757], [4.346, 5.018, -5.757], [0.0, 5.018, -5.757], [4.346, 7.528, -4.877], [0.0, 7.528, -4.877], [0.0, 0.0, -4.877], [2.173, 3.764, -4.877], [4.346, 7.528, -2.212], [0.0, 7.528, -2.212], [0.0, 0.0, -2.212], [2.173, 3.764, -2.212], [2.173, 8.782, -1.332], [2.173, 1.255, -1.332], [4.346, 5.018, -1.332], [0.0, 5.018, -1.332], [2.173, 8.782, 1.332], [2.173, 1.255, 1.332], [4.346, 5.018, 1.332], [0.0, 5.018, 1.332], [4.346, 7.528, 2.212], [0.0, 7.528, 2.212], [0.0, 0.0, 2.212], [2.173, 3.764, 2.212], [4.346, 7.528, 4.877], [0.0, 7.528, 4.877], [0.0, 0.0, 4.877], [2.173, 3.764, 4.877], [2.173, 8.782, 5.757], [2.173, 1.255, 5.757], [4.346, 5.018, 5.757], [0.0, 5.018, 5.757], [2.118, 8.817, 8.438], [2.175, 1.272, 8.419], [4.316, 5.132, 8.378], [0.134, 4.977, 8.451], [2.098, 11.327, 9.246], [-2.146, 3.891, 9.306], [-0.071, 7.473, 9.386], [2.344, 3.698, 9.452], [4.584, 3.279, 11.2], [-2.104, 4.624, 11.892], [-0.688, 7.239, 12.039], [1.666, 8.789, 12.304], [4.02, 5.633, 12.576], [0.853, 4.559, 12.587], [0.8, 0.942, 12.691], [-0.689, 5.488, 14.422], [3.684, 2.671, 14.463], [2.41, 5.17, 14.541], [2.755, 9.752, 14.477], [0.72, 2.906, 14.51], [1.061, 7.573, 14.57], [5.47, 4.75, 14.544], [4.17, 7.264, 14.598], [-2.052, 7.938, 14.649], [1.126, 9.922, 16.547], [2.567, 7.412, 16.645], [-0.818, 3.209, 16.654], [-2.272, 5.729, 16.702], [2.302, 2.792, 16.663], [0.663, 0.673, 16.719], [0.857, 5.268, 16.704], [-0.514, 7.756, 16.704], [4.008, 4.899, 16.733], [-0.702, 5.499, 18.86], [4.133, 7.173, 18.88], [2.432, 5.102, 18.863], [-2.152, 8.023, 18.861], [2.68, 9.67, 18.859], [0.991, 7.592, 18.866], [0.762, 2.98, 18.887], [5.578, 4.668, 18.861], [3.91, 2.565, 18.878], [-2.271, 5.732, 21.038], [2.55, 7.409, 21.071], [0.881, 5.283, 21.03], [0.646, 0.672, 21.069], [1.101, 9.896, 21.032], [-0.576, 7.793, 21.06], [-0.829, 3.208, 21.05], [4.037, 4.856, 21.054], [2.316, 2.793, 21.032]]}}, {"contact_face": "(110)", "contact_strains_percent": [-2.5, -4.4], "area_angstrom2": 98.1, "formula": "Cd40Mo90Se50", "electron_barrier_eV": 0.53, "hole_barrier_eV": 0.89, "interface_energy_J_per_m2": 1.09, "rough_electron_barrier_at_the_opposite_face_eV": -0.68, "depth_of_the_deepest_atom_whose_bonding_differs_from_the_bulks_angstrom": 3.5, "k_mesh": [4, 2, 1], "largest_force_eV_per_angstrom": 0.094, "relaxation_settled": true, "thickest_mixed_layer_angstrom": 0.0, "contact_atoms": 90, "contact_atoms_over_3.6_angstrom_from_the_semiconductors": 60, "structure_from_the_learned_potential": {"lattice_angstrom": [[6.519, 3.764, 0.0], [-6.519, 11.292, 0.0], [0.168, -1.513, 39.772]], "species": ["Mo", "Mo", "Mo", "Mo", "Mo", "Mo", "Mo", "Mo", "Mo", "Mo", "Mo", "Mo", "Mo", "Mo", "Mo", "Mo", "Mo", "Mo", "Mo", "Mo", "Mo", "Mo", "Mo", "Mo", "Mo", "Mo", "Mo", "Mo", "Mo", "Mo", "Se", "Se", "Se", "Se", "Se", "Se", "Se", "Se", "Cd", "Cd", "Cd", "Cd", "Cd", "Cd", "Se", "Se", "Se", "Se", "Se", "Se", "Cd", "Cd", "Cd", "Cd", "Cd", "Cd", "Se", "Se", "Se", "Se", "Se", "Se", "Cd", "Cd", "Cd", "Cd", "Cd", "Cd", "Se", "Se", "Se", "Se", "Se", "Se", "Cd", "Cd", "Cd", "Cd", "Cd", "Cd", "Se", "Se", "Se", "Se", "Se", "Se", "Cd", "Cd", "Cd", "Cd", "Cd", "Cd", "Se", "Se", "Se", "Se", "Se", "Se", "Cd", "Cd", "Cd", "Cd", "Cd", "Cd", "Se", "Se", "Se", "Se", "Se", "Se", "Cd", "Cd", "Cd", "Cd", "Se", "Se", "Se", "Se", "Se", "Se", "Mo", "Mo", "Mo", "Mo", "Mo", "Mo", "Mo", "Mo", "Mo", "Mo", "Mo", "Mo", "Mo", "Mo", "Mo", "Mo", "Mo", "Mo", "Mo", "Mo", "Mo", "Mo", "Mo", "Mo", "Mo", "Mo", "Mo", "Mo", "Mo", "Mo", "Mo", "Mo", "Mo", "Mo", "Mo", "Mo", "Mo", "Mo", "Mo", "Mo", "Mo", "Mo", "Mo", "Mo", "Mo", "Mo", "Mo", "Mo", "Mo", "Mo", "Mo", "Mo", "Mo", "Mo", "Mo", "Mo", "Mo", "Mo", "Mo", "Mo"], "cartesian_positions_angstrom": [[-1.404, 11.308, -16.243], [-4.468, 11.582, -16.215], [1.632, 11.101, -16.212], [-1.849, 7.05, -16.212], [0.791, 2.532, -16.2], [1.199, 6.82, -16.206], [-0.564, 4.836, -16.198], [5.502, 4.293, -16.19], [4.242, 6.532, -16.159], [-0.109, 9.072, -16.166], [0.329, 13.335, -16.154], [2.937, 8.834, -16.154], [-3.158, 9.317, -16.159], [3.797, 2.301, -16.13], [2.489, 4.566, -16.116], [-0.71, 2.708, -14.06], [-1.224, 13.404, -13.978], [0.968, 4.684, -13.97], [1.412, 9.02, -13.98], [-1.622, 9.141, -13.967], [-2.86, 11.429, -13.925], [-4.662, 9.542, -13.906], [0.409, 0.425, -13.876], [2.259, 2.344, -13.864], [-2.066, 4.907, -13.864], [-3.364, 7.209, -13.844], [2.671, 6.753, -13.846], [-0.318, 6.92, -13.832], [0.134, 11.224, -13.832], [3.969, 4.495, -13.583], [-4.437, 11.722, -12.03], [4.464, 6.707, -11.972], [-1.428, 10.596, -11.921], [1.711, 11.77, -11.905], [1.211, 7.61, -11.907], [-1.902, 6.497, -11.888], [2.104, 3.927, -11.873], [5.48, 3.389, -11.847], [0.028, 7.505, -9.362], [-2.152, 11.256, -9.296], [6.462, 3.775, -9.274], [4.322, 7.559, -9.285], [-4.362, 7.569, -9.213], [2.191, 3.723, -9.17], [-0.036, 12.567, -8.432], [2.171, 1.195, -8.465], [2.168, 8.817, -8.462], [-2.138, 8.749, -8.471], [4.324, 5.053, -8.411], [-0.005, 5.013, -8.482], [0.0, 12.546, -5.757], [2.173, 1.255, -5.757], [2.173, 8.782, -5.757], [-2.173, 8.782, -5.757], [4.346, 5.018, -5.757], [0.0, 5.018, -5.757], [2.173, 11.292, -4.877], [-2.173, 11.292, -4.877], [4.346, 7.528, -4.877], [0.0, 7.528, -4.877], [0.0, 0.0, -4.877], [2.173, 3.764, -4.877], [2.173, 11.292, -2.212], [-2.173, 11.292, -2.212], [4.346, 7.528, -2.212], [0.0, 7.528, -2.212], [0.0, 0.0, -2.212], [2.173, 3.764, -2.212], [0.0, 12.546, -1.332], [2.173, 1.255, -1.332], [2.173, 8.782, -1.332], [-2.173, 8.782, -1.332], [4.346, 5.018, -1.332], [0.0, 5.018, -1.332], [0.0, 12.546, 1.332], [2.173, 1.255, 1.332], [2.173, 8.782, 1.332], [-2.173, 8.782, 1.332], [4.346, 5.018, 1.332], [0.0, 5.018, 1.332], [2.173, 11.292, 2.212], [-2.173, 11.292, 2.212], [4.346, 7.528, 2.212], [0.0, 7.528, 2.212], [0.0, 0.0, 2.212], [2.173, 3.764, 2.212], [2.173, 11.292, 4.877], [-2.173, 11.292, 4.877], [4.346, 7.528, 4.877], [0.0, 7.528, 4.877], [0.0, 0.0, 4.877], [2.173, 3.764, 4.877], [0.0, 12.546, 5.757], [2.173, 1.255, 5.757], [2.173, 8.782, 5.757], [-2.173, 8.782, 5.757], [4.346, 5.018, 5.757], [0.0, 5.018, 5.757], [0.018, 12.615, 8.434], [2.172, 1.314, 8.416], [2.05, 8.688, 8.409], [-2.037, 8.696, 8.403], [4.137, 4.951, 8.377], [0.054, 5.017, 8.405], [2.092, 3.699, 9.381], [-0.003, 7.444, 9.389], [2.196, 11.259, 9.277], [4.321, 7.484, 9.27], [-2.105, 11.265, 9.315], [-0.087, 0.125, 9.321], [4.422, 7.037, 11.806], [-1.427, 11.204, 11.832], [6.043, 4.563, 11.837], [2.269, 10.898, 11.836], [1.794, 8.132, 12.338], [-1.638, 8.421, 12.354], [0.639, 13.279, 12.366], [2.858, 4.567, 12.418], [-0.273, 5.341, 12.474], [-4.024, 12.411, 12.502], [0.032, 7.502, 14.112], [4.447, 5.062, 14.33], [-4.28, 10.113, 14.344], [-0.4, 3.289, 14.355], [2.695, 3.004, 14.375], [1.397, 5.241, 14.406], [0.501, 11.777, 14.417], [-0.768, 14.117, 14.419], [3.059, 7.319, 14.428], [-2.978, 7.809, 14.44], [1.801, 9.615, 14.443], [-1.243, 9.866, 14.45], [-2.489, 12.077, 14.506], [0.895, 1.089, 14.492], [-1.753, 5.51, 14.526], [-5.788, 10.19, 16.637], [1.568, 7.413, 16.649], [1.156, 3.176, 16.669], [0.266, 9.663, 16.668], [-0.18, 5.441, 16.658], [-1.466, 7.677, 16.678], [-1.878, 3.387, 16.677], [4.19, 2.936, 16.686], [2.899, 5.174, 16.688], [-4.506, 7.95, 16.69], [-2.755, 9.939, 16.699], [-4.054, 12.197, 16.706], [-0.594, 1.164, 16.722], [-1.001, 11.963, 16.724], [3.274, 9.428, 16.725], [1.797, 9.557, 18.979], [0.058, 7.551, 18.991], [-1.677, 5.54, 18.983], [0.498, 11.826, 18.98], [-1.244, 9.81, 18.988], [-2.979, 7.809, 18.995], [-0.808, 14.088, 19.008], [-2.545, 12.076, 19.01], [-4.284, 10.074, 19.005], [4.404, 5.048, 18.996], [2.668, 3.042, 18.996], [0.929, 1.034, 18.991], [3.092, 7.3, 18.995], [1.361, 5.291, 18.986], [-0.378, 3.3, 18.989], [0.277, 9.692, 21.29], [-1.464, 7.673, 21.265], [-3.203, 5.675, 21.291], [-1.029, 11.95, 21.281], [-2.767, 9.941, 21.295], [-4.506, 7.934, 21.273], [4.189, 2.913, 21.302], [-4.067, 12.213, 21.301], [-5.812, 10.186, 21.294], [2.878, 5.174, 21.299], [1.153, 3.162, 21.29], [-0.596, 1.166, 21.288], [1.579, 7.431, 21.272], [-0.161, 5.427, 21.284], [-1.899, 3.405, 21.288]]}, "structure_relaxed_in_r2scan": {"lattice_angstrom": [[6.519, 3.764, 0.0], [-6.519, 11.292, 0.0], [0.159, -1.525, 39.776]], "species": ["Mo", "Mo", "Mo", "Mo", "Mo", "Mo", "Mo", "Mo", "Mo", "Mo", "Mo", "Mo", "Mo", "Mo", "Mo", "Mo", "Mo", "Mo", "Mo", "Mo", "Mo", "Mo", "Mo", "Mo", "Mo", "Mo", "Mo", "Mo", "Mo", "Mo", "Se", "Se", "Se", "Se", "Se", "Se", "Se", "Se", "Cd", "Cd", "Cd", "Cd", "Cd", "Cd", "Se", "Se", "Se", "Se", "Se", "Se", "Cd", "Cd", "Cd", "Cd", "Cd", "Cd", "Se", "Se", "Se", "Se", "Se", "Se", "Cd", "Cd", "Cd", "Cd", "Cd", "Cd", "Se", "Se", "Se", "Se", "Se", "Se", "Cd", "Cd", "Cd", "Cd", "Cd", "Cd", "Se", "Se", "Se", "Se", "Se", "Se", "Cd", "Cd", "Cd", "Cd", "Cd", "Cd", "Se", "Se", "Se", "Se", "Se", "Se", "Cd", "Cd", "Cd", "Cd", "Cd", "Cd", "Se", "Se", "Se", "Se", "Se", "Se", "Cd", "Cd", "Cd", "Cd", "Se", "Se", "Se", "Se", "Se", "Se", "Mo", "Mo", "Mo", "Mo", "Mo", "Mo", "Mo", "Mo", "Mo", "Mo", "Mo", "Mo", "Mo", "Mo", "Mo", "Mo", "Mo", "Mo", "Mo", "Mo", "Mo", "Mo", "Mo", "Mo", "Mo", "Mo", "Mo", "Mo", "Mo", "Mo", "Mo", "Mo", "Mo", "Mo", "Mo", "Mo", "Mo", "Mo", "Mo", "Mo", "Mo", "Mo", "Mo", "Mo", "Mo", "Mo", "Mo", "Mo", "Mo", "Mo", "Mo", "Mo", "Mo", "Mo", "Mo", "Mo", "Mo", "Mo", "Mo", "Mo"], "cartesian_positions_angstrom": [[-1.404, 11.315, -16.247], [-4.453, 11.607, -16.221], [1.637, 11.124, -16.22], [-1.851, 7.055, -16.23], [0.786, 2.549, -16.22], [1.2, 6.84, -16.229], [-0.552, 4.841, -16.202], [5.513, 4.299, -16.212], [4.242, 6.548, -16.19], [-0.101, 9.084, -16.178], [0.329, 13.349, -16.141], [2.944, 8.839, -16.147], [-3.147, 9.331, -16.159], [3.795, 2.321, -16.129], [2.496, 4.582, -16.131], [-0.73, 2.685, -14.098], [-1.218, 13.41, -13.98], [0.981, 4.7, -14.003], [1.401, 9.037, -13.983], [-1.611, 9.135, -13.999], [-2.858, 11.438, -13.915], [-4.658, 9.546, -13.934], [0.41, 0.427, -13.869], [2.254, 2.389, -13.874], [-2.059, 4.9, -13.873], [-3.367, 7.208, -13.86], [2.678, 6.772, -13.865], [-0.288, 6.926, -13.831], [0.125, 11.232, -13.807], [3.995, 4.489, -13.557], [-4.423, 11.86, -12.014], [4.483, 6.72, -11.977], [-1.444, 10.55, -11.908], [1.716, 11.814, -11.9], [1.224, 7.626, -11.896], [-1.893, 6.486, -11.893], [2.09, 3.985, -11.864], [5.52, 3.364, -11.821], [0.001, 7.474, -9.388], [-2.154, 11.252, -9.326], [6.478, 3.752, -9.267], [4.305, 7.539, -9.342], [-4.344, 7.524, -9.238], [2.184, 3.721, -9.189], [-0.02, 12.537, -8.417], [2.179, 1.188, -8.436], [2.156, 8.783, -8.44], [-2.141, 8.742, -8.449], [4.332, 5.038, -8.399], [-0.026, 4.991, -8.455], [0.0, 12.546, -5.757], [2.173, 1.255, -5.757], [2.173, 8.782, -5.757], [-2.173, 8.782, -5.757], [4.346, 5.018, -5.757], [0.0, 5.018, -5.757], [2.173, 11.292, -4.877], [-2.173, 11.292, -4.877], [4.346, 7.528, -4.877], [0.0, 7.528, -4.877], [0.0, 0.0, -4.877], [2.173, 3.764, -4.877], [2.173, 11.292, -2.212], [-2.173, 11.292, -2.212], [4.346, 7.528, -2.212], [0.0, 7.528, -2.212], [0.0, 0.0, -2.212], [2.173, 3.764, -2.212], [0.0, 12.546, -1.332], [2.173, 1.255, -1.332], [2.173, 8.782, -1.332], [-2.173, 8.782, -1.332], [4.346, 5.018, -1.332], [0.0, 5.018, -1.332], [0.0, 12.546, 1.332], [2.173, 1.255, 1.332], [2.173, 8.782, 1.332], [-2.173, 8.782, 1.332], [4.346, 5.018, 1.332], [0.0, 5.018, 1.332], [2.173, 11.292, 2.212], [-2.173, 11.292, 2.212], [4.346, 7.528, 2.212], [0.0, 7.528, 2.212], [0.0, 0.0, 2.212], [2.173, 3.764, 2.212], [2.173, 11.292, 4.877], [-2.173, 11.292, 4.877], [4.346, 7.528, 4.877], [0.0, 7.528, 4.877], [0.0, 0.0, 4.877], [2.173, 3.764, 4.877], [0.0, 12.546, 5.757], [2.173, 1.255, 5.757], [2.173, 8.782, 5.757], [-2.173, 8.782, 5.757], [4.346, 5.018, 5.757], [0.0, 5.018, 5.757], [0.013, 12.618, 8.455], [2.167, 1.297, 8.437], [2.06, 8.694, 8.425], [-2.043, 8.706, 8.423], [4.162, 4.965, 8.391], [0.054, 5.008, 8.426], [2.111, 3.701, 9.36], [-0.002, 7.446, 9.371], [2.193, 11.263, 9.266], [4.325, 7.494, 9.264], [-2.116, 11.266, 9.308], [-0.085, 0.118, 9.337], [4.428, 7.039, 11.826], [-1.458, 11.229, 11.855], [6.052, 4.584, 11.888], [2.236, 10.93, 11.854], [1.803, 8.136, 12.344], [-1.633, 8.425, 12.355], [0.59, 13.251, 12.34], [2.86, 4.611, 12.405], [-0.285, 5.318, 12.488], [-4.046, 12.429, 12.463], [0.047, 7.548, 14.177], [4.433, 5.057, 14.354], [-4.298, 10.063, 14.372], [-0.401, 3.292, 14.354], [2.686, 3.008, 14.385], [1.402, 5.255, 14.42], [0.486, 11.782, 14.418], [-0.791, 14.105, 14.445], [3.059, 7.34, 14.468], [-2.96, 7.807, 14.452], [1.811, 9.618, 14.443], [-1.257, 9.868, 14.463], [-2.541, 12.074, 14.507], [0.926, 1.101, 14.507], [-1.73, 5.53, 14.556], [-5.799, 10.2, 16.676], [1.573, 7.408, 16.672], [1.161, 3.187, 16.671], [0.266, 9.647, 16.664], [-0.167, 5.434, 16.692], [-1.476, 7.672, 16.694], [-1.876, 3.405, 16.696], [4.187, 2.932, 16.7], [2.911, 5.177, 16.707], [-4.526, 7.951, 16.695], [-2.758, 9.94, 16.71], [-4.057, 12.195, 16.72], [-0.585, 1.164, 16.736], [-1.006, 11.962, 16.722], [3.274, 9.437, 16.752], [1.794, 9.557, 18.98], [0.055, 7.554, 18.998], [-1.682, 5.547, 18.989], [0.493, 11.82, 18.98], [-1.252, 9.81, 18.983], [-2.989, 7.814, 19.011], [-0.815, 14.081, 19.008], [-2.55, 12.071, 19.015], [-4.294, 10.076, 18.999], [4.404, 5.053, 18.998], [2.669, 3.038, 18.994], [0.923, 1.036, 18.988], [3.097, 7.303, 19.021], [1.368, 5.299, 18.986], [-0.376, 3.305, 18.99], [0.272, 9.697, 21.297], [-1.466, 7.679, 21.265], [-3.206, 5.683, 21.308], [-1.031, 11.944, 21.274], [-2.773, 9.943, 21.308], [-4.513, 7.94, 21.275], [4.185, 2.912, 21.304], [-4.074, 12.212, 21.298], [-5.813, 10.18, 21.286], [2.881, 5.174, 21.305], [1.144, 3.165, 21.272], [-0.593, 1.163, 21.278], [1.574, 7.44, 21.266], [-0.162, 5.427, 21.292], [-1.9, 3.41, 21.289]]}}], "notes_on_the_results": {"notes": ["in cells 1, 2, 3 and 4 the two interfaces together are rich in the semiconductor's anions, as the search could choose among a face's endings and add atoms; a real contact with fewer to draw on could have another barrier", "at electron barriers under 0.16 eV the Fermi level is inside r²SCAN's own conduction band, whose electrons may hold the barrier up", "the search could add or remove atoms at the chemical potentials given, as if from a reservoir, and the interface energy includes what that gained; had the two crystals been their only source, with pure elements left over, the same cells would give 1.73 J/m², or less if those elements reacted in turn", "the calculated gap is 0.2 to 0.4 eV narrower than the measured one"]}, "run_times": ["structure search with the learned potential PET-MAD, 4 runs (115 to 180 atoms): 649 to 982 s each on 16 vCPUs (AMD EPYC).", "r²SCAN relaxation in our DFT code, 2 runs (115 to 170 atoms): 252 to 939 s each on 16 vCPUs (AMD EPYC).", "r²SCAN single point in our DFT code (170 atoms): 220 s on 60 vCPUs (AMD EPYC).", "r²SCAN relaxation in our DFT code, 2 runs (174 to 180 atoms): 259 to 407 s each on 60 vCPUs (AMD EPYC).", "r²SCAN single point in our DFT code, 2 runs (174 to 180 atoms): 147 to 164 s each on 60 vCPUs (AMD EPYC).", "r²SCAN single point in our DFT code (115 atoms): 322 s on 16 vCPUs (AMD EPYC)."]}